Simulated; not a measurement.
{"formula": "Bi2FeAlO6", "space_group": "R3", "property": "refractive index and optical absorption", "method": {"name": "r²SCAN+U by independent particles, moved to HSE06's gap, without excitons, local fields, phonons or spin–orbit coupling", "program": "dft", "known_error": "We have no test on magnets, and in our tests on 54 other crystals with direct gaps over 1.2 eV, it missed the refractive index measured below the gap by 3% on average."}, "notes": ["In a magnet one shift for all transitions is crude, and those within an ion's own shell, which colour many such crystals, are missing. If p, d or f levels of Bi form a band edge, spin–orbit coupling mixes them, which can brighten a weak or forbidden transition, though not one that parity forbids.", "Spin–orbit coupling, which is left out, narrows the band gap by an estimated 0.08 eV, and may move the onsets by as much.", "The onsets share the error of HSE06's gap. In our tests on 44 magnetic insulators of 3d metals, HSE06 missed the measured gap, mostly an edge of absorption, by 0.7 eV on average, and was usually too wide.", "The remaining notes are on the crystal's structure and ground state.", "In our tests on oxides, the gap in r²SCAN with a U missed measured ones by 0.5 eV on average, and was about as often too wide as too narrow.", "r²SCAN+U can choose the wrong magnetic order, or give one to a crystal that really has none."], "caution": "Some of these results are doubtful; see the notes after them.", "structure": {"cell": {"a": 5.488, "c": 13.665}, "sites": [["Bi", "3a", 0, 0, 0], ["Bi", "3a", 0, 0, 0.4974], ["Fe", "3a", 0, 0, 0.2234], ["Al", "3a", 0, 0, 0.7188], ["O", "9b", 0.1143, 0.7755, 0.7861], ["O", "9b", 0.124, 0.3573, 0.2907]], "relaxed_in": "r²SCAN+U (U = 2.5 eV on Fe)", "starting_structure": "a calculated one from the Open Quantum Materials Database"}, "values": {"refractive_index_at_long_wavelengths": 2.34, "electronic_permittivity": 5.5, "refractive_index_at_589_nm": 2.44, "refractive_index_at_589_nm_by_polarisation": {"across c": 2.47, "along c": 2.39}, "birefringence_at_long_wavelengths": 0.066, "birefringence_at_589_nm": 0.085, "abbe_number": 18, "onset_of_direct_absorption_at_1_per_μm_eV": 3.53, "onset_above_band_gap_eV": 0.14, "onset_of_direct_absorption_at_10_per_μm_eV": 3.66, "direct_absorption_at_589_nm_per_μm": 0, "efficiency_of_an_ideal_solar_cell_0.5_μm_thick_by_direct_absorption_percent": 1.1}, "ground_state": {"method": "r²SCAN+U", "program": "dft", "energy_above_hull_meV_per_atom": 45, "magnetic_order": "antiferromagnetic"}, "notes_on_the_results": {"notes": ["Every transition is moved up by 0.90 eV, which makes the least direct gap 3.50 eV, as in HSE06. The band gap in HSE06 is 3.39 eV, and without phonons nothing is absorbed between the two.", "The transition across r²SCAN+U's least direct gap is weak: its Kane energy 2|p|²/m is 0.02 eV, as a mean over polarisations (0.03 across c and 0.00 along c). The first transition at that point whose mean Kane energy is 1 eV or more lies 2.21 eV higher.", "The polarisations' onsets lie close together: their spread, from where one reaches 1 per μm to where all do, is 0.06 eV.", "Up to 11 eV, the mean ε₂, smoothed, has peaks of 1.8 at 3.8 eV, 7.1 at 5.7 eV and 9.4 at 7.4 eV.", "The order of its spins splits polarisations that the given structure makes alike, so the spread of the onsets is unsure, and the birefringence may owe something to that order."]}, "run_times": {"this_property": ["HSE06 single point with band energies (20 atoms, 32 k-points, bands at 3 k-points, spin-polarised): 80 s on 16 vCPUs (AMD EPYC).", "r²SCAN+U single point with independent-particle optics, 2 runs (20 atoms, 200 k-points, spin-polarised): 2.5 min (1 k-point for the optics, 41 empty bands) and 28 min (65 empty bands) on 16 vCPUs (AMD EPYC).", "Together these used 8.5 vCPU-hours."]}}